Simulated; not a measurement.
{"formula": "Ca3AgSn3", "space_group": "C2/m", "property": "relaxed structure and formation energy", "method": {"name": "r²SCAN", "program": "dft", "known_error": "On alloys and other crystals with few anions or none in our tests, it missed measured formation enthalpies by 0.05 eV per atom and volumes by 1.5% on average. Its competing phases and elements may have used any of our builds. Put on one zero, their energies agreed within 0.13 meV per atom in nine of ten, but about one magnetic run in fifty ended in another state."}, "notes": ["A learned potential took the relaxation's first steps, and DFT finished it. No distortion of lower symmetry was looked for, except any that an order of spins or orbitals brings, so the crystal may be unstable against one.", "The values with spin–orbit coupling rest on a further run, with no atom moved. All the others leave it out.", "The hull is built from a list of measured and predicted phases of these elements, in the same method. Most of those were relaxed by a learned potential and then loosely by DFT, which in a few left the potential's cell as it was.", "In our tests the cohesive energies of 22 transition metals missed by 0.4 eV per atom on average, and a compound carries its elements' errors in proportion.", "The states at the Fermi level are averaged over about 0.1 eV.", "A label such as Ca1 counts that element's sites, in the structure's order.", "The formation energy is relative to fcc Ca, fcc Ag and grey Sn.", "Our list of phases has no other structure of this formula, so none was compared.", "r²SCAN puts grey tin, the reference for Sn, about 0.1 eV per atom too far below white tin, the metal (against the real difference in Mehl et al., arXiv:2010.07168). So a metal's formation energy can be about 0.1 eV too high for each Sn atom, as our fit to measured intermetallics also finds, with a wide scatter. That changes its energy above the hull only where elemental Sn is a competing phase."], "structure": {"cell": {"a": 11.376, "b": 4.757, "c": 15.361, "beta": 109.45}, "sites": [["Ca", "4i", 0.0408, 0, 0.3858], ["Ca", "4i", 0.0969, 0, 0.9197], ["Ca", "4i", 0.2375, 0, 0.2297], ["Ag", "4i", 0.2563, 0, 0.608], ["Sn", "4i", 0.3682, 0, 0.4536], ["Sn", "4i", 0.3838, 0, 0.924], ["Sn", "4i", 0.4725, 0, 0.7658]], "relaxed_in": "r²SCAN", "before_relaxation": {"source": "a calculated one from the Alexandria database", "space_group": "C2/m", "cell": {"a": 11.423, "b": 4.772, "c": 15.397, "beta": 109.25}, "sites": [["Ca", "4i", 0.0388, 0, 0.3852], ["Ca", "4i", 0.0973, 0, 0.9202], ["Ca", "4i", 0.2358, 0, 0.2288], ["Ag", "4i", 0.2578, 0, 0.6099], ["Sn", "4i", 0.3674, 0, 0.4537], ["Sn", "4i", 0.3826, 0, 0.9242], ["Sn", "4i", 0.4753, 0, 0.7662]]}}, "values": {"formation_energy_eV_per_atom": -0.672, "energy_above_hull_meV_per_atom": 0, "cohesive_energy_eV_per_atom": 3.37, "band_gap_eV": 0.0, "states_at_fermi_level_per_eV_per_atom": 0.24, "unenhanced_sommerfeld_coefficient_mJ_per_K2_per_mol_of_atoms": 0.57, "density_g_per_cm3": 4.95, "volume_Å3_per_atom": 27.99, "magnetic_order": "none", "formation_energy_with_spin_orbit_eV_per_atom": -0.674, "band_gap_with_spin_orbit_eV": 0.0, "states_at_fermi_level_with_spin_orbit_per_eV_per_atom": 0.24, "dimensions_of_bonding": 3, "is_polar": false, "nearest_neighbours_Å": {"Ag–Sn": 2.77, "Sn–Sn": 2.86, "Ca–Sn": 3.24, "Ca–Ag": 3.29}, "neighbours": {"Ca1": "4 Ag (2 at 3.29, 1 at 3.41 and 1 at 3.48 Å), 7 Sn at 3.30 to 3.52 Å and 2 Ca at 3.79 and 3.92 Å", "Ca2": "7 Sn at 3.24 to 3.41 Å and 2 Ca at 3.73 and 3.82 Å", "Ca3": "6 Sn at 3.26 to 3.39 Å, 2 Ag at 3.43 Å and 2 Ca at 3.73 and 3.79 Å", "Ag": "4 Sn (2 at 2.77, 1 at 2.82 and 1 at 3.04 Å) and 6 Ca at 3.29 to 3.48 Å", "Sn1": "3 Ag (2 at 2.77 and 1 at 3.04 Å), 1 Sn at 2.86 Å and 6 Ca at 3.26 to 3.52 Å", "Sn2": "2 Sn at 2.89 and 2.92 Å (101° apart) and 7 Ca at 3.24 to 3.41 Å", "Sn3": "1 Ag at 2.82 Å, 1 Sn at 2.92 Å (Ag–Sn–Sn 106°) and 7 Ca at 3.28 to 3.39 Å"}, "lowest_mixture_of_other_formulas": [{"formula": "CaSn", "space_group": "Cmcm", "share_of_atoms": 0.571, "formation_energy_eV_per_atom": -0.75, "structure_is_from": "the Materials Project"}, {"formula": "CaAgSn", "space_group": "P-6m2", "share_of_atoms": 0.429, "formation_energy_eV_per_atom": -0.564, "structure_is_by_analogy": true}], "energy_above_that_mixture_meV_per_atom": -2}, "notes_on_the_results": {"notes": ["The relaxed crystal is itself among the listed phases, one from Alexandria.", "No moments survive from a start with parallel spins.", "Its electrons could fill whole bands, but these overlap the next by at least 1.52 eV."]}, "run_times": {"relaxation_and_ground_state": ["The learned potential PET-MAD, first guess at the structure, which DFT may not use (14 atoms): 9 s on 4 vCPUs (AMD EPYC).", "r²SCAN single point, 4 runs (14 atoms): from 21 s (30 k-points, spin-polarised) to 38 s (288 k-points) on 4 vCPUs, summing to 1.8 min.", "r²SCAN relaxation (14 atoms, 120 k-points, 6 steps): 47 s on 4 vCPUs (AMD EPYC).", "r²SCAN single point with band energies (14 atoms, 144 k-points, bands at 178 k-points): 89 s on 16 vCPUs (Intel Xeon).", "r²SCAN single point with density of states (14 atoms, 54 k-points, 432-point k-mesh for the density of states): 2.2 min on 4 vCPUs (Intel Xeon Platinum 8175M).", "r²SCAN+SOC single point with density of states (14 atoms, 54 k-points, 432-point k-mesh for the density of states): 80 s on 16 vCPUs (AMD EPYC).", "Together these used 65 vCPU-minutes."]}}